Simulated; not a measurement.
{"formula": "Sr6BiAl(BO3)6", "space_group": "R-3", "property": "Seebeck coefficient against doping and temperature", "of": {"carriers": "holes"}, "method": {"name": "Boltzmann equation at a constant relaxation time, on r²SCAN's bands with spin–orbit coupling", "program": "The DFT code and BoltzTraP2 26.3.1", "known_error": "In our only tests with gaps over 1 eV in r²SCAN, on three oxides and TiCoSb, whose gaps reach 2.2 eV, it fell short of all 14 measured coefficients, typically by a third."}, "notes": ["BoltzTraP2 interpolated the bands from 56 k-points that symmetry leaves distinct, and misses further points near the edges by about 1 meV.", "Each mass is that of one parabolic band with as many holes and the same conductivity or Seebeck coefficient.", "The values without an axis are for grains of all orientations side by side.", "While one sign of carrier conducts, the coefficient depends on how the relaxation time changes with energy, and not on its length. The second set of values has scattering in proportion to the density of states, which in doped crystals missed measurements by more, nearly always falling short, and sometimes had the wrong sign.", "The highest power factor is sought among the dopings of 10¹⁷ to 10²¹ per cm³ that give the coefficient the carriers' own sign, and leave the Fermi level within 0.5 eV of the gap.", "Doping only moves the Fermi level in the static crystal's bands, which is crude at 10²¹ per cm³. Phonon drag and polarons are left out, and whether the crystal can be so doped or so heated isn't calculated.", "The remaining notes are on the crystal's structure and ground state.", "With spin–orbit coupling a gap in r²SCAN is usually too narrow, so it needn't be nearer the real one than the gap without."], "values": {"net_doping_per_cm3": [1e+18, 1e+19, 1e+20, 1e+21], "seebeck_coefficient_microvolt_per_K": {"300 K": [705, 507, 308, 105], "600 K": [733, 534, 335, 124], "900 K": [739, 541, 341, 129]}, "seebeck_coefficient_with_scattering_by_density_of_states_microvolt_per_K": {"300 K": [695, 497, 300, 107], "600 K": [736, 538, 339, 133], "900 K": [745, 546, 347, 137]}, "seebeck_coefficient_by_axis_microvolt_per_K": {"a": {"300 K": [701, 502, 304, 102], "600 K": [731, 533, 334, 124], "900 K": [740, 541, 342, 131]}, "c": {"300 K": [706, 508, 309, 106], "600 K": [733, 534, 335, 124], "900 K": [739, 540, 341, 128]}}, "conductivity_over_relaxation_time_1e18_per_ohm_m_s": {"300 K": [0.0069, 0.069, 0.69, 6.1], "600 K": [0.0053, 0.052, 0.52, 4.5], "900 K": [0.0041, 0.041, 0.4, 3.4]}, "conductivity_over_relaxation_time_by_axis_1e18_per_ohm_m_s": {"a": {"300 K": [0.0024, 0.024, 0.23, 2.0], "600 K": [0.0017, 0.017, 0.17, 1.5], "900 K": [0.0014, 0.013, 0.13, 1.1]}, "c": {"300 K": [0.016, 0.16, 1.6, 14], "600 K": [0.012, 0.12, 1.2, 11], "900 K": [0.0095, 0.095, 0.94, 8.1]}}, "fermi_level_below_the_valence_band_top_eV": {"300 K": [-0.16, -0.1, -0.04, 0.04], "600 K": [-0.36, -0.24, -0.12, 0.02], "900 K": [-0.57, -0.39, -0.21, -0.01]}, "conductivity_mass_in_electron_masses": {"300 K": [4.1, 4.1, 4.1, 4.6], "600 K": [5.4, 5.4, 5.4, 6.2], "900 K": [6.9, 6.9, 7.0, 8.2]}, "seebeck_mass_in_electron_masses": {"300 K": [5.2, 5.1, 5.0, 3.8], "600 K": [3.2, 3.2, 3.1, 2.4], "900 K": [2.2, 2.2, 2.2, 1.6]}, "highest_power_factor_over_relaxation_time_1e10_W_per_m_K2_s": {"300 K": 9.2, "600 K": 9.0, "900 K": 7.3}, "doping_at_that_power_factor_per_cm3": {"300 K": 4e+20, "600 K": 5e+20, "900 K": 5e+20}, "seebeck_coefficient_at_that_power_factor_microvolt_per_K": {"300 K": 187, "600 K": 198, "900 K": 203}, "gap_of_these_bands_eV": 3.72}, "structure": {"cell": {"a": 12.234, "c": 9.146}, "sites": [["Sr", "18f", 0.0419, 0.472, 0.3039], ["Bi", "3a", 0, 0, 0], ["Al", "3b", 0, 0, 0.5], ["B", "18f", 0.0572, 0.1914, 0.2471], ["O", "18f", 0.0073, 0.2619, 0.1965], ["O", "18f", 0.0322, 0.866, 0.1572], ["O", "18f", 0.0386, 0.1485, 0.3896]], "relaxed_in": "r²SCAN", "starting_structure": "a calculated one from the Materials Cloud three-dimensional crystals database, as copied in the data set Massive Atomic Diversity"}, "ground_state": {"method": "r²SCAN", "program": "dft", "energy_above_hull_meV_per_atom": 0, "magnetic_order": "none"}, "notes_on_the_results": {"notes": ["The bands have a gap of 3.72 eV, against a gap of 4.77 eV without spin–orbit coupling.", "Within 0.3 eV of their top, the valence bands have maxima at a point near k = (0.02, 0.98, 0.08) (2 valleys). Here k is in the reciprocal axes of the conventional cell. Valleys with a barrier of under 15 meV between them count as one.", "The remaining notes are on the crystal's structure and ground state.", "Without spin–orbit coupling, a wide gap in r²SCAN of an oxide of Bi is typically within about 10% of the measured edge of absorption."]}, "run_times": {"this_property": ["r²SCAN+SOC single point with band energies, 2 runs (32 atoms, 3×3×3 k-mesh): 26 s (bands at 19 k-points) and 63 s (bands at 77 k-points) on 16 vCPUs (AMD EPYC).", "BoltzTraP2, band interpolation and Boltzmann transport (32 atoms, 8 bands, 56 irreducible k-points): 3 s on 4 vCPUs (AMD EPYC).", "BoltzTraP2, band interpolation and search for valleys (32 atoms, 8 bands, 56 irreducible k-points): 2 s on 4 vCPUs (AMD EPYC).", "Together these used 24 vCPU-minutes."]}}